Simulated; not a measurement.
{"series": "Wet etching by HF, with no further water molecules: Si–OSiH₃, with F or OSiH₃ on the centre", "what_changes": "the number of OSiH₃ groups on the centre", "about": "These values are gathered from the members' own records, and the series may have further members that aren't given here. A pair of members is compared in the methods that have both. The methods disagree on it if two put it in opposite orders, each by more than any stated margin, and it's otherwise too close to tell if one is within that margin. Signs are counted likewise. A percentage is null where the mean size is within the margin. Agreement between methods doesn't show that they're right.", "quantities": [{"quantity": "the free-energy barrier at 25 °C, in kJ/mol, as the largest rise from the separate reactants, their complex or an intermediate", "methods_and_checks": ["Each cluster is a free molecule, whose name gives the bond that breaks after a dash, or as atoms 1 and 2 of its SMILES, and one step's rate isn't a film's etch rate. The functionals' values are def2-TZVPD single points by PySCF 2.15.1, in SMD water unless another continuum is named, on B3LYP-D4's structures, which a learned potential proposed, and with B3LYP-D4's vibrations. Any CCSD(T) is Psi4 1.11's DLPNO, with MP2's correction to the basis limit and ωB97M-V's solvation. The separate reactants are the cluster alone, and the etchant with its waters, each at 1 mol/L but for water, which is pure. Every method's barrier is along the path whose top is the lowest found by ωB97M-V, though it may start from a minimum beside that path, and every method's highest free energy is on that same path, which needn't be the lowest by the other methods. These calculations missed their check against measurements. ωB97M-V's barriers are 13 kJ/mol (17%) off on average for molecules in water, and order 49 of 53 clearly different pairs rightly, but its differences are about as far off as the measured ones are large. Against films' etch rates it's 27 kJ/mol (30%) off for Si, Ge and their compounds, and 44 (54%) too low for metals' oxides. It orders only 24 of 35 clear pairs of films rightly, and wrongly makes nitride faster than silica in dilute HF, and Ge slower than Si in H₂O₂."], "members": [{"member": "SiF₃–OSiH₃", "note": "Associative.", "ωB97M-V": 102.0, "PBE0-D3(BJ)": 101.4, "r²SCAN-D4": 92.6, "LC-ωPBE-D3(BJ)": 102.2, "CCSD(T)": 114.6, "ωB97M-V in C-PCM": 105.7}, {"member": "Si(OSiH₃)F₂–OSiH₃", "note": "Associative.", "ωB97M-V": 107.8, "PBE0-D3(BJ)": 109.3, "r²SCAN-D4": 99.4, "LC-ωPBE-D3(BJ)": 109.6, "CCSD(T)": 120.8, "ωB97M-V in C-PCM": 111.6}], "agreement": {"margin": 4.0, "all methods": {"on_each_member's_sign": {"agree": 2, "disagree": 0}, "on_each_pair's_order": {"agree": 1, "disagree": 0}}, "PBE0-D3(BJ) against ωB97M-V": {"on_each_member's_sign": {"agree": 2, "disagree": 0}, "on_each_pair's_order": {"agree": 1, "disagree": 0}, "mean_difference": 0.45, "mean_absolute_difference_as_percent_of_the_mean_size": 1.0, "mean_absolute_difference_in_changes_between_members_as_percent_of_their_mean_size": 36.2}, "r²SCAN-D4 against ωB97M-V": {"on_each_member's_sign": {"agree": 2, "disagree": 0}, "on_each_pair's_order": {"agree": 1, "disagree": 0}, "mean_difference": -8.9, "mean_absolute_difference_as_percent_of_the_mean_size": 8.5, "mean_absolute_difference_in_changes_between_members_as_percent_of_their_mean_size": 17.2}, "LC-ωPBE-D3(BJ) against ωB97M-V": {"on_each_member's_sign": {"agree": 2, "disagree": 0}, "on_each_pair's_order": {"agree": 1, "disagree": 0}, "mean_difference": 1.0, "mean_absolute_difference_as_percent_of_the_mean_size": 1.0, "mean_absolute_difference_in_changes_between_members_as_percent_of_their_mean_size": 27.6}, "CCSD(T) against ωB97M-V": {"on_each_member's_sign": {"agree": 2, "disagree": 0}, "on_each_pair's_order": {"agree": 1, "disagree": 0}, "mean_difference": 12.8, "mean_absolute_difference_as_percent_of_the_mean_size": 12.2, "mean_absolute_difference_in_changes_between_members_as_percent_of_their_mean_size": 6.9}, "ωB97M-V in C-PCM against ωB97M-V": {"on_each_member's_sign": {"agree": 2, "disagree": 0}, "on_each_pair's_order": {"agree": 1, "disagree": 0}, "mean_difference": 3.75, "mean_absolute_difference_as_percent_of_the_mean_size": 3.6, "mean_absolute_difference_in_changes_between_members_as_percent_of_their_mean_size": 1.7}}}, {"quantity": "the path's highest free energy above the separate reactants at 25 °C, in kJ/mol", "methods_and_checks": ["Each cluster is a free molecule, whose name gives the bond that breaks after a dash, or as atoms 1 and 2 of its SMILES, and one step's rate isn't a film's etch rate. The functionals' values are def2-TZVPD single points by PySCF 2.15.1, in SMD water unless another continuum is named, on B3LYP-D4's structures, which a learned potential proposed, and with B3LYP-D4's vibrations. Any CCSD(T) is Psi4 1.11's DLPNO, with MP2's correction to the basis limit and ωB97M-V's solvation. The separate reactants are the cluster alone, and the etchant with its waters, each at 1 mol/L but for water, which is pure. Every method's barrier is along the path whose top is the lowest found by ωB97M-V, though it may start from a minimum beside that path, and every method's highest free energy is on that same path, which needn't be the lowest by the other methods. These calculations missed their check against measurements. ωB97M-V's barriers are 13 kJ/mol (17%) off on average for molecules in water, and order 49 of 53 clearly different pairs rightly, but its differences are about as far off as the measured ones are large. Against films' etch rates it's 27 kJ/mol (30%) off for Si, Ge and their compounds, and 44 (54%) too low for metals' oxides. It orders only 24 of 35 clear pairs of films rightly, and wrongly makes nitride faster than silica in dilute HF, and Ge slower than Si in H₂O₂."], "members": [{"member": "SiF₃–OSiH₃", "ωB97M-V": 102.0, "PBE0-D3(BJ)": 101.4, "r²SCAN-D4": 92.6, "LC-ωPBE-D3(BJ)": 102.2, "CCSD(T)": 114.6, "ωB97M-V in C-PCM": 105.7}, {"member": "Si(OSiH₃)F₂–OSiH₃", "ωB97M-V": 107.8, "PBE0-D3(BJ)": 109.3, "r²SCAN-D4": 99.4, "LC-ωPBE-D3(BJ)": 109.6, "CCSD(T)": 120.8, "ωB97M-V in C-PCM": 111.6}], "agreement": {"margin": 4.0, "all methods": {"on_each_member's_sign": {"agree": 2, "disagree": 0}, "on_each_pair's_order": {"agree": 1, "disagree": 0}}, "PBE0-D3(BJ) against ωB97M-V": {"on_each_member's_sign": {"agree": 2, "disagree": 0}, "on_each_pair's_order": {"agree": 1, "disagree": 0}, "mean_difference": 0.45, "mean_absolute_difference_as_percent_of_the_mean_size": 1.0, "mean_absolute_difference_in_changes_between_members_as_percent_of_their_mean_size": 36.2}, "r²SCAN-D4 against ωB97M-V": {"on_each_member's_sign": {"agree": 2, "disagree": 0}, "on_each_pair's_order": {"agree": 1, "disagree": 0}, "mean_difference": -8.9, "mean_absolute_difference_as_percent_of_the_mean_size": 8.5, "mean_absolute_difference_in_changes_between_members_as_percent_of_their_mean_size": 17.2}, "LC-ωPBE-D3(BJ) against ωB97M-V": {"on_each_member's_sign": {"agree": 2, "disagree": 0}, "on_each_pair's_order": {"agree": 1, "disagree": 0}, "mean_difference": 1.0, "mean_absolute_difference_as_percent_of_the_mean_size": 1.0, "mean_absolute_difference_in_changes_between_members_as_percent_of_their_mean_size": 27.6}, "CCSD(T) against ωB97M-V": {"on_each_member's_sign": {"agree": 2, "disagree": 0}, "on_each_pair's_order": {"agree": 1, "disagree": 0}, "mean_difference": 12.8, "mean_absolute_difference_as_percent_of_the_mean_size": 12.2, "mean_absolute_difference_in_changes_between_members_as_percent_of_their_mean_size": 6.9}, "ωB97M-V in C-PCM against ωB97M-V": {"on_each_member's_sign": {"agree": 2, "disagree": 0}, "on_each_pair's_order": {"agree": 1, "disagree": 0}, "mean_difference": 3.75, "mean_absolute_difference_as_percent_of_the_mean_size": 3.6, "mean_absolute_difference_in_changes_between_members_as_percent_of_their_mean_size": 1.7}}}, {"quantity": "the free energy of the whole reaction with the neutral reagent, between separate molecules with no explicit water at 25 °C, in kJ/mol", "methods_and_checks": ["Each cluster is a free molecule, whose name gives the bond that breaks after a dash, or as atoms 1 and 2 of its SMILES, and one step's rate isn't a film's etch rate. The functionals' values are def2-TZVPD single points by PySCF 2.15.1, in SMD water unless another continuum is named, on B3LYP-D4's structures, which a learned potential proposed, and with B3LYP-D4's vibrations. Any CCSD(T) is Psi4 1.11's DLPNO, with MP2's correction to the basis limit and ωB97M-V's solvation. The separate reactants are the cluster alone, and the etchant with its waters, each at 1 mol/L but for water, which is pure.", "Against eight measured equilibria, ωB97M-V's net reactions are 28 kJ/mol (109%) too favourable for the four in which HF replaces a borate's OH, and 6 (47%) off on average for the rest.", "Against the NBS tables (Wagman et al., J. Phys. Chem. Ref. Data 11, Suppl. 2, 1982), ωB97M-V in SMD hydrates a lone HF 14 kJ/mol (43%) too weakly, and a water 4 kJ/mol (16%) too strongly, which by itself makes the side with HF too high."], "members": [{"member": "SiF₃–OSiH₃", "ωB97M-V": -10.3, "PBE0-D3(BJ)": -9.0, "r²SCAN-D4": -14.7, "LC-ωPBE-D3(BJ)": -5.9, "CCSD(T)": -10.4, "ωB97M-V in C-PCM": -7.1}, {"member": "Si(OSiH₃)F₂–OSiH₃", "ωB97M-V": -13.7, "PBE0-D3(BJ)": -11.6, "r²SCAN-D4": -17.3, "LC-ωPBE-D3(BJ)": -9.1, "CCSD(T)": -13.4, "ωB97M-V in C-PCM": -10.6}], "agreement": {"margin": 4.0, "all methods": {"on_each_member's_sign": {"agree": 2, "disagree": 0}, "on_each_pair's_order": {"agree": 0, "disagree": 0, "too_close_to_tell": 1}}, "PBE0-D3(BJ) against ωB97M-V": {"on_each_member's_sign": {"agree": 2, "disagree": 0}, "on_each_pair's_order": {"agree": 0, "disagree": 0, "too_close_to_tell": 1}, "mean_difference": 1.7, "mean_absolute_difference_as_percent_of_the_mean_size": 14.2, "mean_absolute_difference_in_changes_between_members_as_percent_of_their_mean_size": null}, "r²SCAN-D4 against ωB97M-V": {"on_each_member's_sign": {"agree": 2, "disagree": 0}, "on_each_pair's_order": {"agree": 0, "disagree": 0, "too_close_to_tell": 1}, "mean_difference": -4.0, "mean_absolute_difference_as_percent_of_the_mean_size": 33.3, "mean_absolute_difference_in_changes_between_members_as_percent_of_their_mean_size": null}, "LC-ωPBE-D3(BJ) against ωB97M-V": {"on_each_member's_sign": {"agree": 2, "disagree": 0}, "on_each_pair's_order": {"agree": 0, "disagree": 0, "too_close_to_tell": 1}, "mean_difference": 4.5, "mean_absolute_difference_as_percent_of_the_mean_size": 37.5, "mean_absolute_difference_in_changes_between_members_as_percent_of_their_mean_size": null}, "CCSD(T) against ωB97M-V": {"on_each_member's_sign": {"agree": 2, "disagree": 0}, "on_each_pair's_order": {"agree": 0, "disagree": 0, "too_close_to_tell": 1}, "mean_difference": 0.1, "mean_absolute_difference_as_percent_of_the_mean_size": 1.7, "mean_absolute_difference_in_changes_between_members_as_percent_of_their_mean_size": null}, "ωB97M-V in C-PCM against ωB97M-V": {"on_each_member's_sign": {"agree": 2, "disagree": 0}, "on_each_pair's_order": {"agree": 0, "disagree": 0, "too_close_to_tell": 1}, "mean_difference": 3.15, "mean_absolute_difference_as_percent_of_the_mean_size": 26.3, "mean_absolute_difference_in_changes_between_members_as_percent_of_their_mean_size": null}}}]}